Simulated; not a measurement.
{"formula": "Na3Ba2USe6", "space_group": "C2/m", "property": "refractive index and optical absorption", "method": {"name": "r²SCAN+rVV10 by independent particles, moved to HSE06's gap, without excitons, local fields, phonons or spin–orbit coupling", "program": "dft", "known_error": "We have no test on magnets, and in our tests on 54 other crystals with direct gaps over 1.2 eV, it missed the refractive index measured below the gap by 3% on average."}, "notes": ["In a magnet one shift for all transitions is crude, and those within an ion's own shell, which colour many such crystals, are missing. With uranium, spin–orbit coupling could lower the edge by anything from almost nothing to about 1.2 eV, and no value from this spectrum is corrected for that. If p, d or f levels of uranium form a band edge, spin–orbit coupling mixes them, which can brighten a weak or forbidden transition, though not one that parity forbids, and can shrink the spread between polarisations. r²SCAN+rVV10 misplaces the f levels of uranium, so the transitions from or to them are unreliable.", "Spin–orbit coupling, which is left out, splits a partly filled f shell, and may change the gap and this spectrum markedly.", "The onsets share the error of HSE06's gap. We have no test on such magnets, and in our tests on four magnetic dioxides of actinides HSE06 missed the measured gap by 0.3 eV on average.", "The remaining notes are on the crystal's structure and ground state.", "A partly filled 5f shell has several states in r²SCAN, and a calculation can end in one that is up to 0.1 eV per atom above the lowest, with another gap and another ranking of the magnetic orders.", "The ground state's moments on uranium are the spins alone, without the orbital moments that spin–orbit coupling brings. The real moments on uranium, and their order, may be quite different, or they may vanish.", "r²SCAN puts the filled 5f levels of uranium too high and the empty ones too low, so the real gap may be much wider than r²SCAN's.", "With spin–orbit coupling a gap in r²SCAN+rVV10 is usually too narrow, so it needn't be nearer the real one than the gap without.", "r²SCAN+rVV10 can choose the wrong magnetic order, or give one to a crystal that really has none."], "caution": "The crystal's structure or ground state is in some doubt; see the notes after the results.", "structure": {"cell": {"a": 7.772, "b": 13.501, "c": 7.225, "beta": 111.38}, "sites": [["Na", "2a", 0, 0, 0], ["Na", "4g", 0, 0.3385, 0], ["Ba", "4h", 0, 0.168, 0.5], ["U", "2d", 0, 0.5, 0.5], ["Se", "4i", 0.2873, 0, 0.7326], ["Se", "8j", 0.2277, 0.3545, 0.7471]], "relaxed_in": "r²SCAN+rVV10", "starting_structure": "a calculated one from the Alexandria database"}, "values": {"refractive_index_at_long_wavelengths": 2.32, "electronic_permittivity": 5.37, "refractive_index_at_589_nm": 2.61, "refractive_index_at_589_nm_by_polarisation": {"at 40° from c": 2.58, "along b": 2.62, "at 18° from a": 2.64}, "birefringence_at_long_wavelengths": 0.061, "birefringence_at_589_nm": 0.055, "abbe_number": null, "onset_of_direct_absorption_at_1_per_μm_eV": 2.2, "onset_above_band_gap_eV": 0.08, "onset_of_direct_absorption_at_10_per_μm_eV": 2.67, "direct_absorption_at_589_nm_per_μm": 0, "efficiency_of_an_ideal_solar_cell_0.5_μm_thick_by_direct_absorption_percent": 17.8}, "ground_state": {"method": "r²SCAN+rVV10", "program": "dft", "energy_above_hull_meV_per_atom": 24, "magnetic_order": "antiferromagnetic"}, "notes_on_the_results": {"notes": ["Every transition is moved up by 0.72 eV, which makes the least direct gap 2.13 eV, as in HSE06. That is also its band gap.", "The transition across r²SCAN+rVV10's least direct gap is weak: its Kane energy 2|p|²/m is 0.10 eV, as a mean over polarisations. That is summed over the 2 transitions within about 0.03 eV of the lowest. The first transition at that point whose mean Kane energy is 1 eV or more lies 1.75 eV higher.", "Some polarisation reaches 1 per μm at 2.17 eV, and at 2.33 eV all of them do, a spread of 0.16 eV. The first polarisation lies at 6° from c and the last nearly perpendicular to the bc plane, 76° apart.", "Up to 9 eV, the mean ε₂, smoothed by 0.1 eV, has peaks of 3.4 at 3.0 eV, 5.5 at 4.9 eV and 6.1 at 7.9 eV.", "The mean index rises by 0.2878 from 656 to 486 nm, for an Abbe number of 5.6, which doesn't count, since the crystal absorbs at or near those wavelengths.", "Sunlight (AM1.5G) offers 11.9 mA/cm² above the band gap of 2.13 eV, of which a film 500 nm thick on a mirror, with no reflection at its front, absorbs 10.6. With only the radiative loss of a perfect absorber with that gap, a film's efficiency would be 17.8%.", "The remaining notes are on the crystal's structure and ground state.", "The ground state's band edges weren't searched for again with spin–orbit coupling, so its gap with that may be too wide."]}, "run_times": {"this_property": ["HSE06 single point with band energies, 2 runs (24 atoms, 12 k-points, bands at 4 k-points, spin-polarised): 7.5 to 9.9 min each on 32 vCPUs.", "PBEsol+U single point, 2 runs (24 atoms, 4 k-points, spin-polarised): 12 to 21 s each on 4 vCPUs (AMD EPYC).", "PBEsol+U search for the lowest filling of the orbitals (24 atoms, 4 k-points, spin-polarised, light settings): 19 s on 4 vCPUs (AMD EPYC).", "r²SCAN+rVV10 single point with independent-particle optics, 2 runs (24 atoms, 60 k-points, spin-polarised): 97 s (1 k-point for the optics, 82 empty bands) and 51 min (168 empty bands, k·p interpolation between the k-points) on 16 vCPUs (Intel Xeon).", "Together these used 23 vCPU-hours."]}}